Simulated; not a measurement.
{"defect": "interstitial H", "place": "0.5 Å into the amorphous Al₂O₃ from interface 2, the lower cation-terminated (001) face of InP under Al₂O₃", "stack": "Al₂O₃ on In-terminated InP(001)", "series": ["interstitial H in a stack of Al₂O₃ on In-terminated InP(001), by its depth at interface 2, the lower cation-terminated (001) face of InP under Al₂O₃"], "model": "The clean cell has 262 atoms and is 11.8 × 11.8 Å in the plane. It repeats 19 Å of InP and 13 Å of amorphous Al₂O₃, with no vacuum. The cell is a periodic stack of 19 Å of InP(001), at its own r²SCAN lattice in the plane, and 13 Å of amorphous Al₂O₃, of about 3.2 g/cm³. The channel's two faces have 34 In–O and 2 In–H bonds. The film has just enough oxygen to close every shell. The learned potentials NEP89 and PET-MAD melted the film and cooled it over about 140 ps, with restraints that kept the faces' chosen bonds, the layers and a small dipole, and kept it from crystallising. It was chosen from several such quenches for a clean gap and a weak field in the channel, in r²SCAN, as Al₂O₃ on cation-terminated In₀.₅Ga₀.₅As(001), whose elements were then changed. r²SCAN made and undid 12 defects in it, to let it settle, and relaxed its atoms and its period. A real interface has many local structures, and this is only one model. The disorder of so small a cell leaves a built-in field of about 0.5 V/nm in the film, in HSE06, which shifts its levels with depth.", "method": "Plane-wave PAW DFT in our DFT code, with waves that fade out about a cutoff of 510 eV and end at 561, the one k-point (¼, ¼, ¼) and 0.01 eV of Gaussian smearing. The meta-GGA r²SCAN and the screened hybrid HSE06 each relaxed all the atoms, at a fixed lattice. The learned potential PET-MAD, which knows no charge, relaxed 74 starts near this site and proposed 32 forms. Rough neutral single points, and then the relaxed states' orbitals, suggested which charges could be stable with the Fermi level between about -1.3 and 2.9 eV on HSE06's scale below. No charge past ±4 was tried, nor past ±2 in a cell that differs from the clean one only by an O atom or an added H. r²SCAN relaxed the likeliest forms, and some that were built by rule, with the charge +1, 0 or −1. In each charge that it held, it also relaxed any new form among the lowest two that another learned potential found from those forms and 32 or more distortions. That search had two rounds, whose starts and forms are counted together, repeats included. The second had more and other distortions, and handed up to twice as many forms to r²SCAN. HSE06 relaxed the lowest of them and further starts, with the charge +1, 0 or −1. Each charge's lowest state was then solved again, in every functional, with a free spin and a search for lower electronic states. A charge counts only if it stays at the defect. Its periodic images are removed by this study's own solution of Komsa and Pasquarello's model, with a Gaussian charge and a fitted dipole between layers of calculated permittivity, lined up at the far atoms. As a check, HSE06 relaxed each state again in a cell of twice the area, without that search. A layer's band edges are calculated apart, in the same functional on a k-mesh, and lined up by the potential at its inner atoms. They are the bulk material's, and lack a thin layer's confinement, though a monolayer's are those of the lone sheet. A crystal's have r²SCAN's shift from spin–orbit coupling, which nothing else has, and a glass's lie in the tails of its bands. No energy has vibrations or temperature.", "known_errors": "Against 10 measured levels of dangling bonds at Si and SiC under SiO₂, HSE06 was 0.58 eV off on average (28% of the gap). That failed our check, as it did no better between like cases than predicting no change. On Si its +1/0 levels were on average 0.31 eV too low (28%), and its 0/−1 levels 0.13 eV too high (12%). On SiC those of a C adatom over a second-layer C, which may not be the measured centre, were 2.01 eV too high (62%). Against 46 measured levels of main-group defects in bulk crystals, placed in the middle of such stacks' channels, HSE06 gave a value for 43, and was 0.13 eV off on average (7% of the gap). That missed our marks, but beat predicting no change between like cases. Against 24 measured levels of transition metals placed likewise, HSE06 was 0.18 eV off on average (13% of the gap). That passed our check. Against 9 measured levels in insulators, which are less surely assigned, HSE06 gave a value for 7, and was 0.54 eV off on average (8% of the insulator's calculated gap), mostly too low. That missed our marks, but beat predicting no change between like cases. Against 36 measured valence offsets at insulators, HSE06 was 0.73 eV off on average (36% of their size), mostly too low. That missed our marks, but beat predicting no change between like cases. HSE06's isotropic hyperfine couplings were a median of 22% from 9 measured ones. That missed our marks, but beat predicting no change between like cases. This stack's HSE06 barrier for electrons from the valence edge of InP into amorphous Al₂O₃, as a mean over its interfaces, is 0.16 eV (4%) over the median of 2 laboratories' measurements, which span 0.6 eV. A 4×4 k-mesh moved r²SCAN's formation energies of seven defects by up to 0.03 eV (about 1%) in a stack on Si that is 12 Å wide, and a Si vacancy's by 0.18 eV (about 5%) in one of 11 Å. The search for forms had one round unless the method says two, and it can miss a lower one, above all in a glass. After one round, a harder search put some charge over 0.1 eV lower in r²SCAN in 18 of 70 random defects, by 0.55 eV on average (19% of those formation energies) and up to 1.3. After two, a third round did so in 8 of 50 others, by 0.47 eV on average (23% of those formation energies) and up to 1.0. A state with fewer than two unpaired electrons had our DFT code's light search for lower electronic states, and its standard one lowered none of 180 such states. In 139 defects, VASP's r²SCAN levels on the same structures differed by 0.02 eV on average (0.8% of the first layer's HSE06 gap).", "notes": ["In HSE06 these atoms have left their sites in the clean stack, by up to 1.9 Å: in charge +1, O128. The energies and levels of such a charge include that rearrangement.", "In HSE06's charge +1 the stack has rebonded well beyond the defect, and an atom over 5 Å away has moved by over 1 Å. Its energy and levels include that rearrangement.", "None of the other charges that were tried gave HSE06 a deep level in that range. This cell can't show a shallow level.", "The defect may have further levels in its own layer's wider gap, since a charge whose orbital lies in the bands of InP can't be kept on it here."], "conventions": "Edges, levels and orbitals count from each functional's own valence edge of InP, where that layer comes nearest to the defect. A formation energy has the Fermi level there, and exchanges atoms with H₂ molecules. Atoms keep their numbers in the clean stack. The near atoms' places count from the defect's centre, with z across the layers. Each is at its periodic image nearest that, so a bond may cross the cell's edge. An IAO charge is an atom's charge in our DFT code's intrinsic atomic orbitals.", "band_edges_eV": {"HSE06": {"InP": {"valence": 0.0, "conduction": 1.32}, "amorphous Al₂O₃": {"valence": -1.34, "conduction": 4.1}}, "HISS": {"InP": {"valence": 0.0, "conduction": 1.7}, "amorphous Al₂O₃": {"valence": -1.79, "conduction": 4.72}}, "TASK": {"InP": {"valence": 0.0, "conduction": 1.78}, "amorphous Al₂O₃": {"valence": -0.87, "conduction": 5.25}}, "r²SCAN": {"InP": {"valence": 0.0, "conduction": 1.0}, "amorphous Al₂O₃": {"valence": -0.79, "conduction": 3.59}}, "G₀W₀ from HSE06, in the bulk crystal, on HSE06's scale, with no like correction to the defect's levels": {"known_error": "G₀W₀'s edges aren't shown to be better than the hybrids'. It has no vertex terms or vibrations, its gap of Si is 1.41 eV, or 26% over the 1.12 measured at room temperature, and a start from r²SCAN made seven crystals' gaps 6 to 15% narrower.", "InP": {"valence": -0.57, "conduction": 0.9}}}, "lowest held charges as the Fermi level rises through the gap of InP": {"HSE06": ["+1"], "HISS": ["+1"], "TASK": ["+1"], "r²SCAN": ["+1"]}, "charge_states": [{"charge": "+1", "formation_energy_eV": {"HSE06": -1.89, "HISS": -2.08, "r²SCAN": -1.55}, "in_HSE06": {"net_spin_moment_mu_B": 0, "atoms": [{"atom": "H263", "bonds_angstrom": {"O128": 0.955}, "iao_charge": 0.37}, {"atom": "In1", "bonds_angstrom": {"O251": 2.062, "O119": 2.073, "P16": 2.579, "P9": 2.597}, "bond_angles_degrees": [90.8, 96.2, 99.1, 110.4, 112.4, 144.3], "iao_charge": 0.91, "iao_charge_in_the_clean_stack": 0.93}, {"atom": "O121", "bonds_angstrom": {"Al258": 1.777, "Al197": 1.787, "In2": 2.264}, "bond_angles_degrees": [97.9, 110.1, 124.9], "iao_charge": -0.87, "iao_charge_in_the_clean_stack": -0.89}, {"atom": "In3", "bonds_angstrom": {"O118": 2.067, "O123": 2.148, "P14": 2.507, "P11": 2.561}, "bond_angles_degrees": [95.0, 99.0, 108.1, 116.0, 116.0, 119.9], "iao_charge": 0.81, "iao_charge_in_the_clean_stack": 0.9}, {"atom": "O128", "bonds_angstrom": {"H263": 0.955, "Al144": 1.901, "Al140": 1.919}, "bond_angles_degrees": [91.1, 111.3, 117.1], "iao_charge": -0.78, "iao_charge_in_the_clean_stack": -0.87}, {"atom": "In8", "bonds_angstrom": {"O120": 2.044, "O175": 2.059, "P16": 2.479, "P15": 2.52}, "bond_angles_degrees": [76.8, 103.7, 108.3, 109.5, 118.4, 126.9], "iao_charge": 0.78, "iao_charge_in_the_clean_stack": 0.82}, {"atom": "O175", "bonds_angstrom": {"Al140": 1.766, "Al220": 1.927, "In8": 2.059}, "bond_angles_degrees": [96.0, 117.9, 144.3], "iao_charge": -0.88, "iao_charge_in_the_clean_stack": -0.92}, {"atom": "Al221", "bonds_angstrom": {"O228": 1.749, "O169": 1.771, "O240": 1.786, "O194": 1.845}, "bond_angles_degrees": [98.4, 101.7, 108.4, 113.1, 114.1, 119.9], "iao_charge": 1.33, "iao_charge_in_the_clean_stack": 1.29}], "new_bonds_angstrom": {"In2–O121": 2.26, "In3–O118": 2.07, "In5–H122": 2.02, "In8–O175": 2.06, "O128–Al144": 1.9, "O128–H263": 0.96, "O165–Al213": 2.12, "Al220–O228": 1.95}, "broken_bonds_angstrom": {"In1–O121": 2.93, "In3–O128": 3.51, "In8–O128": 3.26, "O175–Al221": 2.73}, "largest_move_of_a_host_atom_angstrom": {"within 5 Å": 1.86, "beyond": 1.29}, "included_correction_for_periodic_images_eV": 0.05, "near_atoms_angstrom": {"H263": [0.0, 0.0, 0.0], "O128": [-0.74, 0.51, -0.32], "O123": [-1.07, -1.96, -0.75], "Al144": [-0.29, 1.45, -1.91], "Al140": [-2.12, -0.46, -1.24], "O119": [1.56, 1.96, 0.52], "O216": [1.43, 0.68, -2.03], "In3": [-0.23, -2.66, 1.1], "P11": [1.17, -1.08, 2.55], "Al161": [2.46, 1.66, -0.97], "O178": [-1.56, 0.42, -2.68], "O251": [-0.74, 3.0, -1.0], "In4": [2.71, 0.67, 1.7], "In1": [-0.06, 3.18, 0.94], "O175": [-3.37, 0.57, -0.53], "Al225": [-0.3, -2.74, -2.14], "P16": [-1.63, 2.04, 2.64], "In8": [-3.42, 0.75, 1.52], "O169": [-3.48, -1.37, -2.17], "O118": [0.73, -4.35, 0.4], "P14": [-1.8, -3.91, 2.6], "Al220": [-4.59, 2.02, -0.89], "O120": [-4.73, 2.18, 0.9], "O121": [1.36, 5.19, -0.65], "Al221": [-4.65, -0.2, -2.82], "P15": [-4.74, -1.17, 2.49], "Al197": [-0.04, -5.52, -0.7], "P9": [1.08, 4.79, 2.63], "O240": [-3.81, 0.83, -4.01], "Al258": [2.47, 4.89, -2.01], "O228": [-5.71, 0.67, -1.73], "In2": [2.47, -5.66, 1.06], "O194": [-5.82, -1.4, -3.6]}}, "change of HSE06's formation energy in a cell of twice the area, eV": 0.01, "higher_forms_without_the_electronic_search": {"HSE06": [{"eV_higher": 0.06, "net_spin_moment_mu_B": 0, "new_bonds_angstrom": {"In2–O121": 2.36, "In3–O118": 2.1, "In5–H122": 2.07, "In8–O175": 2.07, "O128–Al144": 1.9, "O128–H263": 0.96, "O165–Al213": 2.16, "Al220–O228": 1.95}, "broken_bonds_angstrom": {"In3–O128": 3.3, "In8–O128": 3.37, "O175–Al221": 2.78}}], "r²SCAN": [{"eV_higher": 0.04, "net_spin_moment_mu_B": 0, "new_bonds_angstrom": {"In2–O121": 2.38, "In5–H122": 2.05, "In8–O175": 2.08, "O128–Al144": 1.9, "O128–H263": 0.96, "O165–Al213": 2.13, "Al220–O228": 1.95}, "broken_bonds_angstrom": {"In3–O128": 3.26, "In8–O128": 3.36, "O175–Al221": 2.77}}, {"eV_higher": 0.25, "net_spin_moment_mu_B": 0, "new_bonds_angstrom": {"O128–H263": 0.96}, "broken_bonds_angstrom": {"In3–O128": 3.25}}, {"eV_higher": 0.62, "net_spin_moment_mu_B": 0, "new_bonds_angstrom": {"O165–Al213": 1.79, "O251–H263": 0.98}, "broken_bonds_angstrom": {"Al213–O251": 3.1}}, {"eV_higher": 1.98, "net_spin_moment_mu_B": 0, "new_bonds_angstrom": {"P11–H263": 1.43}, "broken_bonds_angstrom": {"In3–P11": 3.46}}]}}], "HSE06's levels beyond that range, without the electronic search, eV": {"+1/0": 3.59}, "charges_tried_and_not_held": {"HSE06": {"−1": "the charge or a change of bonds went elsewhere in the stack"}}, "agreement_of_the_functionals": {"formation_energies_of_one_sign": "1 of 1"}, "run_times": ["r²SCAN relaxation in our DFT code, 24 runs (262 to 263 atoms): 101 to 1,510 s each on 16 vCPUs (AMD EPYC, AMD EPYC 9755, Intel Xeon, Intel Xeon 6975P-C).", "search of the defect's forms with the learned potential PET-MAD, 2 runs (263 atoms): 361 to 370 s each on 16 vCPUs (Intel Xeon).", "r²SCAN single point with a search for lower states in our DFT code, 2 runs (262 to 263 atoms): 168 to 771 s each on 16 vCPUs (AMD EPYC, Intel Xeon).", "r²SCAN rough single points on the proposed forms in our DFT code, 4 runs (263 atoms): 131 to 201 s each on 16 vCPUs (AMD EPYC, Intel Xeon).", "relaxations with a learned potential, and not DFT, 6 runs (263 atoms): 4 to 18 s each on one shared H100.", "r²SCAN relaxation in our DFT code, 5 runs (262 to 263 atoms): 16 to 27 s each on one H100.", "r²SCAN single point with a search for lower states in our DFT code, 3 runs (263 atoms): 14 s each on one H100.", "HSE06 relaxation in our DFT code, 2 runs (262 to 263 atoms): 233 to 564 s each on 32 vCPUs (AMD EPYC).", "HSE06 single point with a search for lower states in our DFT code (262 atoms): 54 s on one H200.", "HSE06 relaxation in our DFT code, 5 runs (263 to 525 atoms): 20 to 59 s each on one H100.", "HSE06 single point with a search for lower states in our DFT code (263 atoms): 46 s on one H100.", "HISS single point with a search for lower states in our DFT code (263 atoms): 61 s on one H100.", "HISS single point with a search for lower states in our DFT code (262 atoms): 61 s on one H200.", "TASK single point with a search for lower states in our DFT code (263 atoms): 14 s on one H100.", "TASK single point with a search for lower states in our DFT code (262 atoms): 163 s on 16 vCPUs (AMD EPYC).", "HSE06 relaxation in our DFT code (524 atoms): 54 s on one H200."]}